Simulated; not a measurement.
{"formula": "NaAl(PO4)F", "space_group": "C2/c", "property": "band gap under pressure", "method": {"name": "r²SCAN, from cells of slightly less and more volume with the shape and atoms relaxed, at 0 K", "program": "dft", "known_error": "In our tests of r²SCAN on nine mostly stiff crystals without moments, the gap's dE/d ln V was on average 1.0 eV from the measured one and its dE/dP 7 meV per GPa, though a soft crystal's error per GPa can be many times that."}, "notes": ["The remaining notes are on the crystal's structure and ground state.", "The gap in r²SCAN is typically 20 to 30% too narrow, by our tests."], "structure": {"cell": {"a": 6.414, "b": 8.228, "c": 6.879, "beta": 115.46}, "sites": [["Na", "4e", 0, 0.332, 0.25], ["Al", "4a", 0, 0, 0], ["P", "4e", 0, 0.6828, 0.25], ["O", "8f", 0.0947, 0.2095, 0.6217], ["O", "8f", 0.1916, 0.43, 0.9027], ["F", "4e", 0, 0.07, 0.25]], "relaxed_in": "r²SCAN", "starting_structure": "a measured one from the Crystallography Open Database"}, "values": {"gap_slope_with_pressure_meV_per_GPa": 74.4, "gap_slope_with_log_volume_eV": -8.61, "least_direct_gap_slope_with_log_volume_eV": -8.61, "hydrostatic_bulk_modulus_GPa": 116}, "ground_state": {"method": "r²SCAN", "program": "dft", "energy_above_hull_meV_per_atom": 0, "band_gap_eV": 6.6, "magnetic_order": "none"}, "notes_on_the_results": {"notes": ["With 2% less and more volume (steps of 0.02 in ln V), and the shape and atoms relaxed, the pressure changes by +2.40 and −2.23 GPa, which is a bulk modulus of 116 GPa. Each 1% of volume changes a by 0.45%, b by 0.20% and c by 0.43%, and the angles too.", "The r²SCAN gap changes by +172 meV when squeezed and by −173 meV when stretched, so dE/d ln V is −8.61 eV and dE/dP is 74.4 meV per GPa.", "The gap stays direct, so the least direct gap has nearly the same slope."]}, "run_times": {"this_property": ["r²SCAN relaxation in a fixed cell, 7 runs (16 atoms, 294 k-points): from 9 s (1 step) to 29 s (6 steps) on 16 vCPUs (AMD EPYC), summing to 2.0 min.", "r²SCAN single point with band energies, 3 runs (16 atoms, 63 k-points, bands at 55 k-points): 19 to 20 s each on 4 vCPUs (AMD EPYC), summing to 58 s.", "Together these used 35 vCPU-minutes."]}}